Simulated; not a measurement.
{"formula": "ScInS2", "space_group": "P6_3/mmc", "property": "phonon spectrum", "method": {"name": "harmonic phonons by finite displacements in r²SCAN", "program": "Our DFT code for the forces and phonopy 4.13 for the interpolation, with our own scripts for the force constants and sums", "known_error": "In our tests of r²SCAN, 11 of 136 crystals with a measured structure had an imaginary mode, and in 7 crystals whose lowest mode was at 20i to 73i cm⁻¹, VASP's lay within 9 cm⁻¹ of it."}, "notes": ["The force constants are from frozen waves at 4 distinct wavevectors, on a superlattice that is at least 7 Å across.", "The LO–TO splitting is from Born charges and ε∞ found by perturbation theory in our DFT code with r²SCAN.", "The zone's boundary is listed only where a wave doubles the cell.", "The dispersion's lines are in the reciprocal axes of the conventional cell, and run from Γ up to the wave that doubles the primitive cell. A point with * is interpolated, which is least sure for the lowest branches, and can make a real mode imaginary. At ζ = 0 the longitudinal modes have their shift for that direction. On a superlattice under 10 Å across, a low mode with * can be off by half or more, as one was in our test of HfVGe.", "A negative frequency is an imaginary one."], "caution": "Some of these results are doubtful; see the notes after them.", "structure": {"cell": {"a": 3.738, "c": 14.89}, "sites": [["Sc", "2a", 0, 0, 0], ["In", "2c", "1/3", "2/3", 0.25], ["S", "4f", "1/3", "2/3", 0.5967]], "relaxed_in": "r²SCAN", "starting_structure": "a calculated one, made by putting other elements into a structure from the Materials Project or the Crystallography Open Database and relaxing it with the learned potential PET-OMat"}, "values": {"has_imaginary_modes": true, "most_imaginary_frequency_cm-1": -36, "most_imaginary_at": "M", "highest_frequency_cm-1": 367, "optical_frequencies_at_gamma_cm-1": [31, 31, 44, 44, 51, 51, 58, 102, 112, 205, 205, 210, 210, 222, 222, 225, 225, 285, 288, 317, 367], "frequencies_at_zone_boundary_cm-1": {"M": [-36, -23, 44, 45, 60, 65, 133, 138, 142, 142, 189, 198, 204, 206, 209, 215, 220, 221, 249, 252, 283, 287, 290, 303], "L": [-30, -30, 44, 44, 63, 63, 138, 138, 140, 140, 198, 198, 203, 203, 210, 210, 219, 219, 252, 252, 284, 284, 297, 297], "A": [23, 23, 23, 23, 47, 47, 47, 47, 57, 57, 142, 142, 207, 207, 207, 207, 224, 224, 224, 224, 286, 286, 367, 367]}, "dispersion_cm-1": {"(ζ, 0, 0)": {"ζ = 0": [0, 0, 0, 31, 31, 44, 51, 51, 58, 61, 102, 112, 205, 205, 210, 210, 222, 225, 225, 285, 288, 317, 333, 367], "ζ = 1/8*": [16, 30, 33, 42, 45, 66, 75, 77, 77, 91, 97, 101, 200, 204, 215, 223, 223, 228, 250, 275, 292, 306, 329, 342], "ζ = 1/4*": [-10, 38, 38, 43, 46, 57, 103, 106, 108, 115, 159, 161, 193, 199, 223, 226, 229, 243, 254, 260, 275, 282, 308, 328], "ζ = 3/8*": [-27, -11, 42, 43, 55, 62, 126, 129, 132, 137, 194, 196, 196, 203, 219, 225, 225, 229, 245, 252, 263, 270, 309, 313], "ζ = 1/2": [-36, -23, 44, 45, 60, 65, 133, 138, 142, 142, 189, 198, 204, 206, 209, 215, 220, 221, 249, 252, 283, 287, 290, 303]}, "(ζ, ζ, 0)": {"ζ = 0": [0, 0, 0, 31, 31, 44, 51, 51, 58, 61, 102, 112, 205, 205, 210, 210, 222, 225, 225, 285, 288, 317, 333, 367], "ζ = 1/6*": [-16, 31, 35, 41, 51, 59, 106, 117, 130, 135, 169, 170, 200, 202, 209, 209, 244, 249, 249, 262, 274, 279, 301, 315], "ζ = 1/4*": [-31, -29, 44, 47, 59, 61, 127, 133, 176, 178, 186, 191, 194, 207, 207, 211, 246, 249, 251, 256, 264, 267, 282, 284], "ζ = 1/3*": [-36, -36, 49, 49, 60, 61, 127, 133, 182, 182, 195, 195, 222, 222, 222, 222, 242, 243, 246, 249, 253, 253, 271, 271], "ζ = 3/8*": [-37, -33, 48, 49, 60, 61, 129, 133, 180, 186, 189, 196, 198, 209, 227, 227, 242, 245, 249, 252, 259, 260, 267, 279], "ζ = 1/2": [-36, -23, 44, 45, 60, 65, 133, 138, 142, 142, 189, 198, 204, 206, 209, 215, 220, 221, 249, 252, 283, 287, 290, 303]}, "(0, 0, ζ)": {"ζ = 0": [0, 0, 0, 31, 31, 44, 44, 51, 51, 102, 112, 156, 205, 205, 210, 210, 222, 222, 225, 225, 285, 288, 367, 367], "ζ = 1/8*": [7, 7, 14, 30, 30, 44, 44, 51, 51, 94, 118, 155, 205, 205, 210, 210, 222, 222, 225, 225, 285, 288, 367, 367], "ζ = 1/4*": [13, 13, 29, 29, 29, 45, 45, 50, 50, 83, 127, 152, 205, 205, 209, 209, 222, 222, 225, 225, 285, 288, 367, 367], "ζ = 3/8*": [19, 19, 27, 27, 43, 46, 46, 48, 48, 70, 135, 148, 206, 206, 208, 208, 223, 223, 224, 224, 286, 287, 367, 367], "ζ = 1/2": [23, 23, 23, 23, 47, 47, 47, 47, 57, 57, 142, 142, 207, 207, 207, 207, 224, 224, 224, 224, 286, 286, 367, 367]}}, "density_of_states": {"bin_width_cm-1": 20, "percent_of_modes": [1, 4, 11, 4, 2, 3, 7, 3, 2, 11, 11, 6, 12, 7, 4, 4, 1, 0, 0], "percent_imaginary": 5.4}, "mean_frequency_cm-1": null, "zero_point_energy_meV_per_atom": null, "vibrational_entropy_J_per_K_mol_atoms": null, "isochoric_heat_capacity_J_per_K_mol_atoms": null}, "ground_state": {"method": "r²SCAN", "program": "our DFT code", "energy_above_hull_meV_per_atom": 42, "magnetic_order": "none"}, "notes_on_the_results": {"notes": ["There are imaginary modes at 2 of the 4 wavevectors that were calculated. The lowest calculated mode is 36i cm⁻¹ at M. It has 99% of its kinetic energy on In, and moves the atoms mostly along c. In moves furthest. So the crystal would distort at 0 K, unless zero-point motion prevents it. Heat can make such a structure stable, which harmonic phonons can't show.", "The optical frequencies at Γ are without the shift of the longitudinal modes, which takes none above the highest.", "The sums over the modes don't count as values, since they need every mode to be real. With every imaginary mode, which is 5.4% of all, taken as a real one of the same size, the sums over the zone give a mean frequency of 170 cm⁻¹, a zero-point energy of 31.6 meV per atom, and at 298 K an entropy of 36.8 and a heat capacity of 23.3 J/(K·mol of atoms).", "The remaining notes are on the crystal's structure and ground state.", "At its size, the gap in r²SCAN is typically 20 to 40% too narrow, by our tests, and can be under half the real one."]}, "run_times": {"this_property": ["Our DFT code, r²SCAN single point (8 atoms, 576 k-points): 16 s on 4 vCPUs (AMD EPYC).", "Our DFT code, r²SCAN single point, 17 runs: from 22 s (8 atoms, 576 k-points) to 59 s (16 atoms, 288 k-points) on 16 vCPUs (AMD EPYC), summing to 12 min.", "Our DFT code, r²SCAN DFPT permittivity and Born charges with their ground state (8 atoms, 98 k-points, further k-points of its own for the field's response): 32 s on 4 vCPUs (AMD EPYC).", "phonopy, phonon spectrum and thermal properties from given force constants (8 atoms): 2 s on 4 vCPUs (AMD EPYC).", "phonopy, phonon density of states from given force constants (8 atoms): 2 s on 4 vCPUs (AMD EPYC).", "phonopy, phonon dispersion from given force constants (8 atoms): 2 s on 4 vCPUs (AMD EPYC).", "Together these used 3.3 vCPU-hours."]}}